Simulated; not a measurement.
{"formula": "Zn2SnO4", "space_group": "P4_122", "property": "a dopant's or impurity's charge states, levels and formation energy", "of": {"defect": "Mo on Zn's site", "site": ["Zn", "4a", 0, 0.225, 0]}, "series": ["Guests on Zn's site in Zn2SnO4 (P4_122)", "Mo on Zn's site in different crystals"], "results": {"r²SCAN": {"method": {"name": "r²SCAN supercell at one k-point, searched from several starting structures in PBEsol, corrected for its size, and set against HSE06's band edges, with the energies of the states that are stable or nearly so from a larger supercell of 280 atoms", "program": "VASP 6.6.1 for the supercells and the alignment of the band edges, and our DFT code for the host's permittivities, gap in HSE06 and competing phases, with our own scripts for the search, the relaxations and the size correction", "known_error": "As it's run here, against 33 measured levels of 4d and 5d metals on a site (21 in Si or Ge), this method was 0.18 eV off on average, or 14% of the gap (35% at worst), and mostly too high, where guessing mid-gap is 26% off. Any that it didn't find in the gap (5) count as at its edge. That passed our mark. The tests of the method as it's run here weren't blind: the calculation, and our rules for which values count, were refined after results on those cases had been seen, though nothing was fitted to them. Formation energies were checked only for 8 interstitial 3d metals in Si, and were 0.43 eV (16%) from measured ones on average, and mostly too low.", "formation_energies": "They are VASP's, all lowered by 0.11 eV, which is our DFT code's difference from it on single points at a charge of +2, each with its own elements. That is because VASP's PAW files here are lighter. At a charge of +4 the shifted energy still lies about 0.11 eV above our DFT code's."}, "values": {"host_band_gap_in_HSE06_eV": 3.27, "stable_charges": [4, 3, 2, 1, 0], "further_charges_may_be_stable": true, "transition_levels": [{"charges": "+4/+3", "above_valence_band_eV": 0.75, "below_conduction_band_eV": 2.52}, {"charges": "+3/+2", "above_valence_band_eV": 1.57, "below_conduction_band_eV": 1.7}, {"charges": "+2/+1", "above_valence_band_eV": 2.32, "below_conduction_band_eV": 0.95}, {"charges": "+1/0", "above_valence_band_eV": null, "below_conduction_band_eV": null}], "formation_energy_with_fermi_level_at_valence_band_top_eV": {"+4": -6.47, "+3": -5.72, "+2": -4.16, "+1": -1.84, "0": null}, "formation_energy_with_fermi_level_in_mid_gap_eV": -0.88, "growth_for_these_energies": {"favours_the_defect": "most", "chemical_potentials_from_elements_at_0_K_eV": {"Mo": -0.86, "Zn": -0.48}, "in_equilibrium_with": ["the phases into which the crystal would decompose, in its place", "elemental Sn", "solid ZnO from the Materials Project", "solid SnO₂ from the Materials Project", "solid Zn₂Mo₃O₈ from OQMD"]}, "unpaired_electrons": {"+4": 0, "+3": 1, "+2": 2, "+1": 3}, "capture_of_a_carrier": {"charge_before": 3, "captures": "electron", "zero_phonon_line_eV": 1.7, "relaxation_energy_eV": 0.83, "mean_phonon_energy_meV": 69, "huang_rhys_factor": 12.1, "classical_barrier_to_nonradiative_capture_eV": 0.23, "emission_peak_if_radiative_eV": 0.87, "emission_width_at_300_K_eV": 0.6}}, "bader_charges": {"method": "Bader's partition of r²SCAN's density in our DFT code, on VASP's structures and spins, in units of e. They are usually much smaller than formal charges.", "by_the_cell's_charge": {"+4": {"guest": 2.83, "atom_that_it_replaces": 1.35, "nearest_neighbours": [{"element": "O", "count": 6, "mean_charge": -1.17, "in_the_perfect_crystal": -1.31}]}, "+3": {"guest": 2.58, "atom_that_it_replaces": 1.35, "nearest_neighbours": [{"element": "O", "count": 6, "mean_charge": -1.22, "in_the_perfect_crystal": -1.31}]}, "+2": {"guest": 2.28, "atom_that_it_replaces": 1.35, "nearest_neighbours": [{"element": "O", "count": 6, "mean_charge": -1.27, "in_the_perfect_crystal": -1.31}]}, "+1": {"guest": 1.9, "atom_that_it_replaces": 1.35, "nearest_neighbours": [{"element": "O", "count": 6, "mean_charge": -1.29, "in_the_perfect_crystal": -1.31}]}}}, "second_code": {"method": "Our DFT code repeated the stable states in r²SCAN as single points on VASP's structures and spins, with its own PAW files and its own energies of the elements. It then searched each for a lower electronic state, with the spin free and the atoms held. The structures, the band edges, any change in a larger supercell and any hydrogen-like estimate are taken from the first calculation, so those aren't checked.", "levels_above_valence_band": {"(+4/+3)": {"VASP_eV": 0.75, "dft_eV": 0.81, "difference_as_percent_of_the_gap": 1.9}, "(+3/+2)": {"VASP_eV": 1.57, "dft_eV": 1.62, "difference_as_percent_of_the_gap": 1.6}, "(+2/+1)": {"VASP_eV": 2.32, "dft_eV": 2.35, "difference_as_percent_of_the_gap": 0.9}}, "formation_energy_from_the_elements_in_mid_gap": {"VASP_eV": -1.16, "dft_eV": -1.27, "difference_as_percent": -9.7}, "search_by_charge": {"+4": "It found no state more than 0.05 eV lower.", "+3": "It found no state more than 0.05 eV lower.", "+2": "It found no state more than 0.05 eV lower.", "+1": "It found no state more than 0.05 eV lower."}}, "g0w0": {"method": "Our DFT code ran G₀W₀ from r²SCAN, without spin–orbit coupling, on the host's own cell, with a k-mesh of 3×3×2, and on the defect's closed shells, with the supercell's 112 sites and one k-point. A closed shell's quasiparticle gives the level with the atoms held, and our own code corrects that for the cell's size, taking its charge as a point. VASP's energy of the relaxation that follows is added where an electron leaves, and subtracted where one arrives. A level that takes several electrons at once is the mean of its steps. These levels weren't converged in the cell's size or checked against measurements, and a d or f level can depend strongly on the functional from which G₀W₀ starts.", "host's_gap_eV": 3.85, "levels": {"(+4/+3)": {"r²SCAN's_level_as_percent_of_HSE06's_gap": 23, "G₀W₀'s_level_above_its_valence_band_eV": 0.82, "as_percent_of_its_gap": 21, "steps": [{"from_charge": 4, "to_charge": 3, "G₀W₀'s_level_with_the_atoms_held_eV": 1.58, "r²SCAN's_relaxation_energy_eV": 0.82, "change_in_a_larger_supercell_eV": 0.06}]}}}}, "HSE06": {"method": {"name": "HSE06 supercell at one k-point, with the atoms relaxed from where r²SCAN left them after a search in PBEsol, and corrected for its size, with r²SCAN's changes of energy in a larger supercell of 280 atoms", "program": "Our DFT code, after the semilocal runs in VASP 6.6.1, with our own scripts for the search, the relaxations and the size correction", "known_error": "As it's run here, against 33 measured levels of 4d and 5d metals on a site (21 in Si or Ge), this method was 0.12 eV off on average, or 10% of the gap (32% at worst), and mostly too high, where guessing mid-gap is 26% off. Any that it didn't find in the gap (6) count as at its edge. That passed our mark. The tests of the method as it's run here weren't blind: the calculation, and our rules for which values count, were refined after results on those cases had been seen, though nothing was fitted to them."}, "values": {"host_band_gap_eV": 3.31, "stable_charges": [4, 3, 2, 1, 0], "further_charges_may_be_stable": true, "transition_levels": [{"charges": "+4/+3", "above_valence_band_eV": 0.6, "below_conduction_band_eV": 2.72}, {"charges": "+3/+2", "above_valence_band_eV": 1.43, "below_conduction_band_eV": 1.89}, {"charges": "+2/+1", "above_valence_band_eV": 2.28, "below_conduction_band_eV": 1.03}, {"charges": "+1/0", "above_valence_band_eV": null, "below_conduction_band_eV": null}], "capture_of_a_carrier": {"charge_before": 3, "captures": "electron", "zero_phonon_line_eV": 1.89, "relaxation_energy_eV": 1.0, "mean_phonon_energy_meV": 76, "huang_rhys_factor": 13.2, "classical_barrier_to_nonradiative_capture_eV": 0.2, "emission_peak_if_radiative_eV": 0.88, "emission_width_at_300_K_eV": 0.68}}}, "DD-RSH-CAM": {"method": {"name": "DD-RSH-CAM supercell at one k-point, with the atoms relaxed from where r²SCAN left them after a search in PBEsol, and corrected for its size, with r²SCAN's changes of energy in a larger supercell of 280 atoms", "program": "Our DFT code, after the semilocal runs in VASP 6.6.1, with our own scripts for the search, the relaxations and the size correction", "known_error": "As it's run here, against 31 measured levels of 4d and 5d metals on a site (21 in Si or Ge), this method was 0.17 eV off on average, or 13% of the gap (32% at worst), and mostly too high, where guessing mid-gap is 25% off. Any that it didn't find in the gap (6) count as at its edge. That passed our mark. It gave no value for 2 more. The tests of the method as it's run here weren't blind: the calculation, and our rules for which values count, were refined after results on those cases had been seen, though nothing was fitted to them."}, "values": {"host_band_gap_eV": 4.78, "stable_charges": [4, 3, 2, 1, 0], "further_charges_may_be_stable": true, "transition_levels": [{"charges": "+4/+3", "above_valence_band_eV": 1.39, "below_conduction_band_eV": 3.39}, {"charges": "+3/+2", "above_valence_band_eV": 2.21, "below_conduction_band_eV": 2.56}, {"charges": "+2/+1", "above_valence_band_eV": 3.12, "below_conduction_band_eV": 1.66}, {"charges": "+1/0", "above_valence_band_eV": null, "below_conduction_band_eV": null}], "capture_of_a_carrier": {"charge_before": 3, "captures": "electron", "zero_phonon_line_eV": 2.56, "relaxation_energy_eV": 1.11, "mean_phonon_energy_meV": 80, "huang_rhys_factor": 13.8, "classical_barrier_to_nonradiative_capture_eV": 0.48, "emission_peak_if_radiative_eV": 1.45, "emission_width_at_300_K_eV": 0.74}}}}, "agreement": "The functionals r²SCAN, HSE06 and DD-RSH-CAM agree that this defect can turn positive (a donor level), and that it is stable at a charge of +4, +3, +2, +1 and 0. A level counts here however deep it is, and needn't dope the crystal. Further charges may be stable in each. Of the levels that can be compared, (+4/+3) differs most: r²SCAN, HSE06 and DD-RSH-CAM put it 23%, 18% and 29% of the way up their gaps, and differ by 11% of the gap. Levels that aren't settled in r²SCAN, HSE06 and DD-RSH-CAM are left out of this comparison, and may differ more. These results aren't independent: the hybrids start from r²SCAN's structures and spins, or from each other's, and try no other charge, and r²SCAN takes HSE06's band edges.", "formation_energy_from_the_elements_in_mid_gap": {"about": "The guest comes from its element at 0 K, and any atom that it replaces returns to its own, so no compound limits their chemical potentials. The Fermi level is in the middle of HSE06's gap, and each method has its own lowest charge there. The elements have r²SCAN's structures and magnetic orders in each method, but for weak moments and moves worth under 0.05 eV, and any change that r²SCAN found in a larger supercell is added in each. Unless it's noted otherwise, the r²SCAN and rev-vdW-DF2 values are VASP's, shifted by our DFT code's difference from it on single points in r²SCAN. The HSE06 value comes from the same code and supercells as its levels, with no dispersion forces. The rev-vdW-DF2 value comes from single points in VASP on r²SCAN's structures and spins, at each charge within 0.5 eV of the lowest in r²SCAN. HSE06's and rev-vdW-DF2's formation energies haven't been checked against measurements. The charge in mid-gap is +2 in r²SCAN, +2 in HSE06, +3 in rev-vdW-DF2. HSE06's value rests on elemental Mo, and a hybrid is poorly suited to a metal with partly filled d bands.", "r²SCAN": {"program": "VASP, shifted towards our DFT code", "charge": 2, "energy_eV": -1.27}, "HSE06": {"program": "our DFT code", "charge": 2, "energy_eV": -1.37, "by_charge_with_fermi_level_at_valence_band_top_eV": {"+4": -6.71, "+3": -6.11, "+2": -4.68, "+1": -2.4}}, "rev-vdW-DF2": {"program": "VASP, shifted towards our DFT code", "charge": 3, "energy_eV": -1.22}, "agreement": {"on_the_sign": "they agree", "spread_eV": 0.15, "spread_as_percent_of_the_mean_size": 12}}, "explaining_quantities": {"about": "These are for the first supercell, and the charges that came out stable, except those whose energy is only an estimate. Each functional relaxes from the last one's structure, and stops once it's predicted to gain under 8 meV more (16 in r²SCAN, after its first step), so distances may be a few hundredths of an Å off its own minimum, or still the last one's. One k-point can split bonds that should be equal, by as much as 6% for a soft centre in a narrow gap, and so a splitting of that size doesn't show a real distortion. A guest's move off its site may be false too. Orbitals are Kohn–Sham ones at the supercell's one k-point, which misses the band edges, and count from that functional's own valence-band top with no correction for the cell's charge, so they aren't transition levels. The nearest atoms needn't all be bonded.", "host_band_edges_on_r²SCAN's_structure_with_the_mean_potentials_aligned": {"r²SCAN": {"valence_band_top_eV": 0.0, "conduction_band_bottom_eV": 2.01}, "HSE06": {"valence_band_top_eV": -0.96, "conduction_band_bottom_eV": 2.31}}, "host_static_permittivity_in_r²SCAN_principal_values": [10.9, 10.9, 10.9], "r²SCAN": {"moments_and_shares": "within VASP's atomic spheres", "nearest_atoms_of_the_replaced_atom_Å": {"O": [2.05, 2.05, 2.11, 2.11, 2.22, 2.22]}, "by_charge": {"+4": {"nearest_atoms_Å": {"O": [1.81, 1.82, 1.91, 1.91, 2.13, 2.13]}, "guest_off_its_site_Å": 0.12, "largest_move_of_a_host_atom_Å": 0.27, "the_cell's_moment_μB": 0, "highest_filled_orbital": {"eV": -0.03, "percent_on_the_guest": 0}, "lowest_empty_orbital": {"eV": 0.95, "percent_on_the_guest": 68}}, "+3": {"nearest_atoms_Å": {"O": [1.93, 1.93, 1.93, 1.93, 2.13, 2.13]}, "guest_off_its_site_Å": 0.02, "largest_move_of_a_host_atom_Å": 0.19, "the_cell's_moment_μB": 1, "moment_on_the_guest_μB": 0.86, "highest_filled_orbital": {"eV": 0.44, "percent_on_the_guest": 65}, "lowest_empty_orbital": {"eV": 1.4, "percent_on_the_guest": 72}}, "+2": {"nearest_atoms_Å": {"O": [2.01, 2.01, 2.02, 2.03, 2.13, 2.13]}, "guest_off_its_site_Å": 0.04, "largest_move_of_a_host_atom_Å": 0.12, "the_cell's_moment_μB": 2, "moment_on_the_guest_μB": 1.7, "highest_filled_orbital": {"eV": 1.07, "percent_on_the_guest": 71}, "lowest_empty_orbital": {"eV": 1.76, "percent_on_the_guest": 77}}, "+1": {"nearest_atoms_Å": {"O": [2.08, 2.08, 2.11, 2.11, 2.13, 2.13]}, "guest_off_its_site_Å": 0.08, "largest_move_of_a_host_atom_Å": 0.06, "the_cell's_moment_μB": 3, "moment_on_the_guest_μB": 2.54, "highest_filled_orbital": {"eV": 1.95, "percent_on_the_guest": 80}, "lowest_empty_orbital": {"eV": 2.69, "percent_on_the_guest": 2}}}}, "HSE06": {"moments_and_shares": "Hirshfeld's and Voronoi's, in our DFT code", "nearest_atoms_of_the_replaced_atom_Å": {"O": [2.05, 2.05, 2.11, 2.11, 2.22, 2.22]}, "by_charge": {"+4": {"nearest_atoms_Å": {"O": [1.78, 1.78, 1.89, 1.88, 2.16, 2.16]}, "guest_off_its_site_Å": 0.16, "largest_move_of_a_host_atom_Å": 0.32, "the_cell's_moment_μB": 0, "highest_filled_orbital": {"eV": -0.02, "percent_on_the_guest": 0}, "lowest_empty_orbital": {"eV": 2.43, "percent_on_the_guest": 55}}, "+3": {"nearest_atoms_Å": {"O": [1.91, 1.91, 1.91, 1.91, 2.13, 2.13]}, "guest_off_its_site_Å": 0.04, "largest_move_of_a_host_atom_Å": 0.23, "the_cell's_moment_μB": 1, "moment_on_the_guest_μB": 0.79, "highest_filled_orbital": {"eV": 0.59, "percent_on_the_guest": 54}, "lowest_empty_orbital": {"eV": 2.96, "percent_on_the_guest": 59}}, "+2": {"nearest_atoms_Å": {"O": [1.98, 1.99, 2.0, 2.02, 2.11, 2.11]}, "guest_off_its_site_Å": 0.03, "largest_move_of_a_host_atom_Å": 0.14, "the_cell's_moment_μB": 2, "moment_on_the_guest_μB": 1.59, "highest_filled_orbital": {"eV": 1.3, "percent_on_the_guest": 58}, "lowest_empty_orbital": {"eV": 3.46, "percent_on_the_guest": 65}}, "+1": {"nearest_atoms_Å": {"O": [2.09, 2.09, 2.11, 2.11, 2.14, 2.14]}, "guest_off_its_site_Å": 0.08, "largest_move_of_a_host_atom_Å": 0.05, "the_cell's_moment_μB": 3, "moment_on_the_guest_μB": 2.44, "highest_filled_orbital": {"eV": 1.97, "percent_on_the_guest": 68}, "lowest_empty_orbital": {"eV": 3.99, "percent_on_the_guest": 0}}}}, "DD-RSH-CAM": {"moments_and_shares": "Hirshfeld's and Voronoi's, in our DFT code", "nearest_atoms_of_the_replaced_atom_Å": {"O": [2.05, 2.05, 2.12, 2.12, 2.22, 2.22]}, "by_charge": {"+4": {"nearest_atoms_Å": {"O": [1.77, 1.78, 1.87, 1.87, 2.15, 2.15]}, "guest_off_its_site_Å": 0.14, "largest_move_of_a_host_atom_Å": 0.34, "the_cell's_moment_μB": 0, "highest_filled_orbital": {"eV": -0.02, "percent_on_the_guest": 0}, "lowest_empty_orbital": {"eV": 3.99, "percent_on_the_guest": 55}}, "+3": {"nearest_atoms_Å": {"O": [1.89, 1.89, 1.9, 1.9, 2.11, 2.11]}, "guest_off_its_site_Å": 0.03, "largest_move_of_a_host_atom_Å": 0.25, "the_cell's_moment_μB": 1, "moment_on_the_guest_μB": 0.82, "highest_filled_orbital": {"eV": 0.6, "percent_on_the_guest": 52}, "lowest_empty_orbital": {"eV": 4.53, "percent_on_the_guest": 60}}, "+2": {"nearest_atoms_Å": {"O": [1.99, 1.99, 1.99, 2.01, 2.1, 2.11]}, "guest_off_its_site_Å": 0.04, "largest_move_of_a_host_atom_Å": 0.14, "the_cell's_moment_μB": 2, "moment_on_the_guest_μB": 1.63, "highest_filled_orbital": {"eV": 1.31, "percent_on_the_guest": 57}, "lowest_empty_orbital": {"eV": 5.08, "percent_on_the_guest": 66}}, "+1": {"nearest_atoms_Å": {"O": [2.09, 2.09, 2.11, 2.11, 2.13, 2.13]}, "guest_off_its_site_Å": 0.08, "largest_move_of_a_host_atom_Å": 0.06, "the_cell's_moment_μB": 3, "moment_on_the_guest_μB": 2.48, "highest_filled_orbital": {"eV": 2.05, "percent_on_the_guest": 67}, "lowest_empty_orbital": {"eV": 5.48, "percent_on_the_guest": 0}}}}}, "structure": {"host": {"relaxed_in": "r²SCAN", "relaxed_by": "our DFT code", "cell": {"a": 6.133, "c": 8.615}, "sites": [["Zn", "4a", 0, 0.225, 0], ["Zn", "4c", 0.2538, 0.2538, 0.375], ["Sn", "4b", 0.5, 0.2339, 0], ["O", "8d", 0.0103, 0.2554, 0.7561], ["O", "8d", 0.2574, 0.4776, 0.9901]], "starting_structure": "a calculated one from the Alexandria database"}, "defect_in_r²SCAN": {"supercell_vectors_Å": [[6.133, 6.133, -8.615], [6.133, -6.133, -8.615], [-6.133, 6.133, -8.615]], "the_16_nearest_atoms_from_the_guest_by_charge_Å": {"+4": [["O", 1.42, -1.13, 0.08], ["O", -1.42, -1.13, -0.08], ["O", 0.0, 0.31, -1.88], ["O", -0.01, 0.31, 1.88], ["O", 1.45, 1.56, -0.07], ["O", -1.46, 1.56, 0.07], ["Zn", 1.52, -1.27, -2.33], ["Zn", -1.52, -1.27, 2.34], ["Sn", 3.17, 0.25, -0.01], ["Sn", -3.18, 0.25, 0.01], ["Sn", 1.46, 1.87, -2.15], ["Sn", -1.46, 1.87, 2.15], ["O", -0.14, -2.74, 2.18], ["O", 0.14, -2.74, -2.18], ["O", 2.84, 0.27, -2.04], ["O", -2.84, 0.27, 2.04]], "+3": [["O", -1.48, -1.23, -0.1], ["O", 1.48, -1.23, 0.1], ["O", 0.0, 0.25, 1.92], ["O", 0.0, 0.25, -1.92], ["O", -1.52, 1.5, 0.07], ["O", 1.52, 1.5, -0.07], ["Zn", 1.49, -1.36, -2.28], ["Zn", -1.49, -1.36, 2.28], ["Sn", 3.15, 0.1, 0.0], ["Sn", -3.15, 0.11, 0.0], ["Sn", -1.49, 1.77, 2.16], ["Sn", 1.49, 1.77, -2.16], ["O", -2.86, 0.18, 2.06], ["O", 2.86, 0.18, -2.06], ["O", -0.12, -2.85, 2.18], ["O", 0.12, -2.85, -2.18]], "+2": [["O", 0.01, 0.21, -2.0], ["O", -0.03, 0.21, 2.0], ["O", 1.52, -1.33, 0.0], ["O", -1.53, -1.33, 0.01], ["O", -1.55, 1.46, 0.08], ["O", 1.54, 1.46, -0.08], ["Zn", 1.44, -1.42, -2.21], ["Zn", -1.45, -1.42, 2.22], ["Sn", 3.12, 0.02, 0.0], ["Sn", 1.49, 1.69, -2.18], ["Sn", -3.13, 0.02, 0.0], ["Sn", -1.5, 1.69, 2.18], ["O", 2.89, 0.13, -2.06], ["O", -2.91, 0.13, 2.06], ["Zn", 1.55, -3.04, 1.12], ["Zn", -1.56, -3.04, -1.12]], "+1": [["O", -1.56, -1.37, 0.04], ["O", 1.56, -1.37, -0.04], ["O", -0.06, 0.11, 2.1], ["O", 0.07, 0.11, -2.1], ["O", -1.56, 1.45, 0.08], ["O", 1.56, 1.45, -0.08], ["Zn", -1.42, -1.45, 2.19], ["Zn", 1.42, -1.45, -2.19], ["Sn", -1.47, 1.63, 2.19], ["Sn", 1.47, 1.63, -2.19], ["Sn", -3.13, -0.02, 0.02], ["Sn", 3.13, -0.02, -0.02], ["Zn", -1.56, -3.03, -1.1], ["Zn", 1.56, -3.03, 1.1], ["O", -2.93, 0.12, 2.08], ["O", 2.93, 0.12, -2.08]]}}}, "notes": {"on all the methods": ["Charges from +4 to 0 were calculated, in a supercell of 112 atoms whose images lie 12.2 Å apart. There, at one mean-value k-point, away from Γ, VASP relaxed 63 defect structures with PBEsol, and then, with r²SCAN, the best at each charge that the defect held. A relaxation stops, often at its first step in the second functional, once it is predicted to gain under 4 meV more in the first or 8 meV in the second (16 after its first step), and that gain is counted. One that runs out of steps may have up to 50 meV left. The size correction (after Kumagai and Oba) uses a static permittivity of 10.9. Of the structures in PBEsol, 16 began from random distortions on the reported site, at charges of +4, +3, +2 and +1. Where PBEsol left other forms near the best there, the lowest few were relaxed in r²SCAN too. That stage found no clearly lower state that is counted. Each of two sites of Zn had its own search through the charges. The numbers here are for the site Zn1, on which the defect costs least in PBEsol at a charge of +4.", "The levels on the other site are only for information, and are from r²SCAN's energies in the first supercell, counted from HSE06's valence-band top. On Zn2 it costs 0.68 eV more in mid-gap, and has (+4/+3) at 1.39 eV; (+3/+2) at 1.69 eV; (+2/+1) not settled; (+1/0) not settled. So a lower state on another site may have been missed.", "Only the nearest neighbours are listed, so longer bonds may be left out.", "An element's sites are numbered in the order in which the structure lists them.", "Every value leaves out spin–orbit coupling, which in r²SCAN hardly changes the host's gap.", "The host was relaxed with its symmetry kept. On a coarser k-mesh that both codes took, VASP's gap with the supercell's PAW files differs from our DFT code's in HSE06 by −0.052 eV (−1.6%), and in DD-RSH-CAM by −0.070 eV (−1.5%). The conduction-band bottom is set by our DFT code's gap, so depths below it from VASP's cells would change by as much against VASP's own.", "DD-RSH-CAM's share of exact exchange comes from the electronic permittivity in r²SCAN, and wasn't made self-consistent. Fitted to the screening in the random-phase approximation on r²SCAN's bands, its inverse range is 1.46 Å⁻¹.", "The search can still miss a lower structure. In 91 settled defects of a random sample, twelve further random starting structures at each charge that they held lowered the least energy at some Fermi level by over 0.1 eV in 11, in r²SCAN's first supercell. The median of those falls was 0.4 eV (17% of the gap), and the largest 1.9 eV. Counting unstable charges too, 27 of 424 states fell by over 0.1 eV. This record's values include no such further random structures.", "To scale any error here, 0.1 eV is 3.1% of this crystal's gap in HSE06. The tests and other runs of ours that the methods' notes cite mostly used earlier builds of the programs."], "on r²SCAN": ["Aligned by the mean electrostatic potential, HSE06's valence-band top lies 0.96 eV below r²SCAN's, and its conduction-band bottom 0.30 eV above r²SCAN's, whose gap is 2.01 eV with the supercell's settings. Unless it is said below, a deep level stays put while those edges move, so its depth changes by that edge's shift.", "With r²SCAN, VASP also relaxed the states that are stable or nearly so in a larger supercell, of 280 atoms whose images lie 16.2 Å apart, and corrected them likewise. That changed their energies by −0.13 eV at +4, −0.06 eV at +3, −0.02 eV at +2 and +0.02 eV at +1. The results include those changes, while the structures and the relaxation that follows a capture are the first cell's. Any other charge takes the change of the nearest one that was repeated. Counting from the valence-band top, the first cell alone gave (+4/+3) at 0.68 eV; (+3/+2) at 1.53 eV; (+2/+1) at 2.28 eV; (+1/0) not settled.", "The level (+1/0) isn't given: a further electron may well be held like the one before it, but this method can't show how deeply. It isn't known whether the defect can turn negative.", "At a charge of +4, it has 6 O at 1.81 to 2.13 Å, where Zn had 6 O at 2.05 to 2.21 Å. At a charge of +3, with one unpaired electron and 85% of the atoms' spin on one Mo, it has 6 O at 1.93 to 2.13 Å, where Zn had 6 O at 2.05 to 2.21 Å. At a charge of +2, with two unpaired electrons and 91% of the atoms' spin on one Mo, it has 6 O at 2.01 to 2.13 Å, where Zn had 6 O at 2.05 to 2.21 Å. At a charge of +1, with three unpaired electrons and 92% of the atoms' spin on one Mo, it has 6 O at 2.08 to 2.13 Å, where Zn had 6 O at 2.05 to 2.21 Å.", "These energies put the crystal 7 meV per atom above its competing phases of other formulas, which is within the functional's error, so it is taken as level with them, which narrows the chemical potentials' range or fixes them.", "At a charge of +3 the defect can capture an electron from the conduction-band bottom, which frees 1.70 eV. The atoms then move, by 2.0 amu^½ Å in mass-weighted distance, and give 0.83 eV to phonons, so the emission peaks at 0.87 eV. Of that relaxation, 0.27 eV is the correction for the cell's size, mostly for the ions' polarisation beyond it. The motion and its forces are only those within the cell. By the forces that set off that motion, the phonons' mean energy is 69 meV, and so the Huang–Rhys factor is 12. That makes the band 0.56 eV wide at half its height in the cold, and 0.60 eV at 300 K. The two states' parabolas cross 0.23 eV up, which is the classical barrier to capture without light. Any error in HSE06's gap passes into these energies. Stiff modes rule the phonons' mean energy, so the Huang–Rhys factor is a lower bound. This isn't the light of a transition within Mo's own d or f shells, which wasn't calculated. In our tests of an earlier version of this method in GaN, emission peaks were 0.15 to 0.9 eV too low, or 4 to 26% of its gap.", "Where Mo has a partly filled d or f shell, its levels are less sure, since r²SCAN misplaces such a shell.", "These further numbers aren't settled. A state at a charge of 0 isn't counted, since some of the charge is in a band. If it is counted, then by r²SCAN's own states, at +4, +3, +2, +1 and 0, (+1/0) lies 0.55 eV inside the conduction band. A carrier in a wide orbital is counted from its band edge there, and moves with it from r²SCAN to HSE06. The energy of so spread an electron depends on the cell. At its one k-point, the perfect crystal's lowest empty level lies 0.71 eV above the conduction-band bottom.", "These numbers aren't settled, and are only for information. With the Fermi level at the valence-band top, the formation energy came out at 1.41 eV or less at a charge of 0. A bound isn't a run's energy, but that of the next charge with a weakly bound carrier added.", "O₂ is taken as no richer than at 1000 K and 1 bar, and all else is at 0 K. With the Fermi level less than 2.08 eV above the valence-band top its energy is below zero, so it would form until it had pushed the Fermi level back.", "The size correction reaches 3.1 eV in the first supercell, so the energy at a charge of +4 and +3 is less sure. The level (+4/+3) lies inside r²SCAN's own valence band, and would leave the gap if it moved with that edge to HSE06's. HSE06 often makes so wide a gap too narrow, by a few tenths of an eV or, in the widest, by over 2 eV, so levels may lie further from one edge or both than is given, and one just inside the true gap may be missed. The edges' error also passes into the formation energies of charged states, and of those with a shallow or localised carrier.", "The chemical potentials rest on energies at 0 K in r²SCAN, by our DFT code, of the elements, the host and any competing phases, each relaxed within its symmetry and searched for lower magnetic states in small cells. Those phases were picked from lists of known and predicted crystals by earlier calculations and learned potentials' estimates, so one may have been missed. Unmeasured cells that seem to be only the host with a little of the guest weren't counted."], "on HSE06": ["Our DFT code then relaxed the perfect cell and five of the defect's structures in HSE06, on the same lattice. The perfect cell's atoms moved by up to 0.02 Å, which gained 0.13 eV, and the defect's structures were given the same moves beforehand. The valence-band top and the gap of 3.31 eV are HSE06's by our DFT code for the crystal's own cell, whose atoms were relaxed likewise, but on a k-mesh and with its symmetry kept. That widened the gap by 0.04 eV.", "At each structure's end our DFT code searched for a lower electronic state, with the net spin free. The atoms were held in that search, so it can miss a state that is lower only once they have moved. For the states that count it found none more than 0.03 eV lower.", "With r²SCAN, VASP also relaxed the states that are stable or nearly so in a larger supercell, of 280 atoms whose images lie 16.2 Å apart, and corrected them likewise. That changed their energies by −0.13 eV at +4, −0.06 eV at +3, −0.02 eV at +2 and +0.02 eV at +1. HSE06 wasn't run in that cell, and its energies at those charges are given the same changes. Any other charge takes the change of the nearest one that was repeated.", "As the Fermi level rises through the gap, the defect's charge goes from +4 to +3, then +2, then +1, then 0. (+4/+3) lies 0.60 eV above the valence-band top and 2.72 eV below the conduction-band bottom. (+3/+2) lies 1.43 eV above the valence-band top and 1.89 eV below the conduction-band bottom. (+2/+1) lies 2.28 eV above the valence-band top and 1.03 eV below the conduction-band bottom. (+1/0) isn't settled: at a charge of 0, a further electron may well be held like the one before it, but this method can't show by how much. It isn't known whether the defect can turn negative.", "Counting from the valence-band top, the study from r²SCAN's energies, in HSE06's gap of 3.27 eV on r²SCAN's structure, has (+4/+3) at 0.75 eV; (+3/+2) at 1.57 eV; (+2/+1) at 2.32 eV; (+1/0) not settled.", "At a charge of +4, it has 6 O at 1.78 to 2.16 Å, where Zn had 6 O at 2.05 to 2.21 Å. At a charge of +3, with one unpaired electron and 77% of the atoms' spin on one Mo, it has 6 O at 1.91 to 2.13 Å, where Zn had 6 O at 2.05 to 2.21 Å. At a charge of +2, with two unpaired electrons and 80% of the atoms' spin on one Mo, it has 6 O at 1.98 to 2.11 Å, where Zn had 6 O at 2.05 to 2.21 Å. At a charge of +1, with three unpaired electrons and 82% of the atoms' spin on one Mo, it has 6 O at 2.09 to 2.14 Å, where Zn had 6 O at 2.05 to 2.21 Å.", "In HSE06 some of the charge is in a band at a charge of 0, so that state is left out.", "The defect's own relaxation in HSE06 gained 0.09 eV at +4, 0.07 eV at +3, 0.06 eV at +2 and 0.01 eV at +1.", "At a charge of +3 the defect can capture an electron from the conduction-band bottom, which frees 1.89 eV. The atoms then move, by 2.1 amu^½ Å in mass-weighted distance, and give 1.00 eV to phonons, so the emission peaks at 0.88 eV. Of that relaxation, 0.27 eV is the correction for the cell's size, mostly for the ions' polarisation beyond it. The motion and its forces are only those within the cell. By the forces that set off that motion, the phonons' mean energy is 76 meV, and so the Huang–Rhys factor is 13. That makes the band 0.65 eV wide at half its height in the cold, and 0.68 eV at 300 K. The two states' parabolas cross 0.20 eV up, which is the classical barrier to capture without light. Any error in HSE06's gap passes into these energies. Stiff modes rule the phonons' mean energy, so the Huang–Rhys factor is a lower bound. This isn't the light of a transition within Mo's own d or f shells, which wasn't calculated. This hybrid's light, as it's calculated here, wasn't checked against measurement.", "Where Mo has a partly filled d or f shell, its levels are less sure, since its starting structures and spins come from semilocal functionals, and a hybrid too can misplace such a shell.", "These further numbers aren't settled. A state at a charge of 0 isn't counted, since some of the charge is in a band. If it is counted, then by HSE06's own states, at +4, +3, +2, +1 and 0, (+1/0) lies 0.45 eV inside the conduction band. The energy of so spread an electron depends on the cell. At its one k-point, the perfect crystal's lowest empty level lies 0.71 eV above the conduction-band bottom, and the electron gains up to 0.10 eV by exchange with itself.", "HSE06 often makes so wide a gap too narrow, by a few tenths of an eV or, in the widest, by over 2 eV, so levels may lie further from one edge or both than is given, and one just inside the true gap may be missed."], "on DD-RSH-CAM": ["Our DFT code then relaxed the perfect cell and five of the defect's structures in DD-RSH-CAM, on the same lattice. The perfect cell's atoms moved by up to 0.04 Å, which gained 0.55 eV, and the defect's structures were given the same moves beforehand. The valence-band top and the gap of 4.78 eV are DD-RSH-CAM's by our DFT code for the crystal's own cell, whose atoms were relaxed likewise, but on a k-mesh and with its symmetry kept. That widened the gap by 0.08 eV. DD-RSH-CAM's share of exact exchange falls from 100% at short range to 24% at long range, which is the inverse of the crystal's electronic permittivity, and is half way between at 0.3 Å.", "At each structure's end our DFT code searched for a lower electronic state, with the net spin free. The atoms were held in that search, so it can miss a state that is lower only once they have moved. For the states that count it found none more than 0.03 eV lower.", "With r²SCAN, VASP also relaxed the states that are stable or nearly so in a larger supercell, of 280 atoms whose images lie 16.2 Å apart, and corrected them likewise. That changed their energies by −0.13 eV at +4, −0.06 eV at +3, −0.02 eV at +2 and +0.02 eV at +1. DD-RSH-CAM wasn't run in that cell, and its energies at those charges are given the same changes. Any other charge takes the change of the nearest one that was repeated.", "As the Fermi level rises through the gap, the defect's charge goes from +4 to +3, then +2, then +1, then 0. (+4/+3) lies 1.39 eV above the valence-band top and 3.39 eV below the conduction-band bottom. (+3/+2) lies 2.21 eV above the valence-band top and 2.56 eV below the conduction-band bottom. (+2/+1) lies 3.12 eV above the valence-band top and 1.66 eV below the conduction-band bottom. (+1/0) isn't settled: at a charge of 0, a further electron may well be held like the one before it, but this method can't show by how much. It isn't known whether the defect can turn negative.", "Counting from the valence-band top, the study from r²SCAN's energies, in HSE06's gap of 3.3 eV, has (+4/+3) at 0.75 eV; (+3/+2) at 1.57 eV; (+2/+1) at 2.32 eV; (+1/0) not settled. That puts (+4/+3) 2.53 eV, (+3/+2) 1.70 eV and (+2/+1) 0.95 eV below HSE06's conduction-band bottom.", "At a charge of +4, it has 6 O at 1.77 to 2.15 Å, where Zn had 6 O at 2.05 to 2.21 Å. At a charge of +3, with one unpaired electron and 78% of the atoms' spin on one Mo, it has 6 O at 1.89 to 2.11 Å, where Zn had 6 O at 2.05 to 2.21 Å. At a charge of +2, with two unpaired electrons and 82% of the atoms' spin on one Mo, it has 6 O at 1.99 to 2.11 Å, where Zn had 6 O at 2.05 to 2.21 Å. At a charge of +1, with three unpaired electrons and 83% of the atoms' spin on one Mo, it has 6 O at 2.09 to 2.13 Å, where Zn had 6 O at 2.05 to 2.21 Å.", "In DD-RSH-CAM some of the charge is in a band at a charge of 0, so that state is left out.", "The defect's own relaxation in DD-RSH-CAM gained 0.21 eV at +4, 0.15 eV at +3, 0.09 eV at +2 and 0.01 eV at +1.", "At a charge of +3 the defect can capture an electron from the conduction-band bottom, which frees 2.56 eV. The atoms then move, by 2.1 amu^½ Å in mass-weighted distance, and give 1.11 eV to phonons, so the emission peaks at 1.45 eV. Of that relaxation, 0.27 eV is the correction for the cell's size, mostly for the ions' polarisation beyond it. The motion and its forces are only those within the cell. By the forces that set off that motion, the phonons' mean energy is 80 meV, and so the Huang–Rhys factor is 14. That makes the band 0.70 eV wide at half its height in the cold, and 0.74 eV at 300 K. The two states' parabolas cross 0.48 eV up, which is the classical barrier to capture without light. Any error in DD-RSH-CAM's gap passes into these energies. Stiff modes rule the phonons' mean energy, so the Huang–Rhys factor is a lower bound. This isn't the light of a transition within Mo's own d or f shells, which wasn't calculated. This hybrid's light, as it's calculated here, wasn't checked against measurement.", "Where Mo has a partly filled d or f shell, its levels are less sure, since its starting structures and spins come from semilocal functionals, and a hybrid too can misplace such a shell.", "These further numbers aren't settled. A state at a charge of 0 isn't counted, since some of the charge is in a band. If it is counted, then by DD-RSH-CAM's own states, at +4, +3, +2, +1 and 0, (+1/0) lies 1.01 eV inside the conduction band. The energy of so spread an electron depends on the cell. At its one k-point, the perfect crystal's lowest empty level lies 0.74 eV above the conduction-band bottom, and the electron gains up to 0.40 eV by exchange with itself.", "In our tests on oxides of Zn, Cd or main-group metals, DD-RSH-CAM's gap was usually wider than the measured one, in nine of them by 0.7 eV on average. So this gap may be too wide, and levels may lie nearer one edge or both than is given."]}, "run_times": ["HSE06 single point, with a search for lower states, in our DFT code (112 atoms): 18 s on one H100.", "HSE06 relaxation, with a search for lower states, in our DFT code (112 atoms): 21 s on one H200.", "HSE06 band edges of the host in our DFT code (28 atoms): 30 s on 16 vCPUs (AMD EPYC).", "HSE06 relaxation of the host's own cell in our DFT code (28 atoms): 87 s on 8 vCPUs (AMD EPYC).", "HSE06 band edges of the host in our DFT code (28 atoms): 61 s on 8 vCPUs (AMD EPYC).", "HSE06 relaxation, with a search for lower states, in our DFT code, 5 runs (112 atoms): 640 to 1,892 s each on 16 vCPUs (AMD EPYC, Intel Xeon).", "DD-RSH-CAM single point, with a search for lower states, in our DFT code, 2 runs (112 atoms): 419 to 1,177 s each on 16 vCPUs (AMD EPYC).", "DD-RSH-CAM relaxation, with a search for lower states, in our DFT code, 6 runs (112 atoms): 544 to 8,482 s each on 16 vCPUs (AMD EPYC, Intel Xeon).", "DD-RSH-CAM band edges of the host in our DFT code (28 atoms): 41 s on 16 vCPUs (AMD EPYC).", "DD-RSH-CAM relaxation of the host's own cell in our DFT code (28 atoms): 169 s on 8 vCPUs (Intel Xeon).", "DD-RSH-CAM band edges of the host in our DFT code (28 atoms): 123 s on 8 vCPUs (AMD EPYC).", "HSE06 single point, with a search for lower states, in our DFT code (112 atoms): 1,888 s on 16 vCPUs (Intel Xeon).", "HSE06 single point of a reference in our DFT code, 2 runs (1 to 2 atoms): 21 to 28 s each on 8 vCPUs (AMD EPYC).", "r²SCAN single point, with a search for lower states, in our DFT code, 5 runs (112 atoms): 63 to 231 s each on 16 vCPUs (AMD EPYC, Intel Xeon).", "r²SCAN single point of a reference in our DFT code, 2 runs (1 to 2 atoms): 4 to 6 s each on 8 vCPUs (AMD EPYC).", "G₀W₀ of the host in our DFT code (28 atoms): 31 s on 16 vCPUs (AMD EPYC).", "G₀W₀ of a doped supercell in our DFT code (112 atoms): 121 s on 16 vCPUs (AMD EPYC)."]}